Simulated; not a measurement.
{"formula": "Y2NiC4", "space_group": "Ibam", "property": "electric field gradients and quadrupole couplings", "method": {"name": "r²SCAN", "program": "our DFT code", "known_error": "In our tests on 74 crystals, 83 quadrupole couplings of various elements lay typically 10% from the measured ones, and within 25% four times in five, though small ones can be far off."}, "notes": ["The gradients are for atoms at rest. Vzz is the tensor's principal value of largest size. A coupling is the size of eQVzz/h, for the isotope's tabulated quadrupole moment Q (Stone, IAEA, INDC(NDS)-0833, 2021). A site's number counts its element's sites in the structure's order.", "The gradient at Ni is less sure than the known error says. In our repeats of gradients over 0.3 × 10²¹ V/m² that passed our other checks, our DFT code's and VASP's sizes differed by over a quarter at 17 of 48 sites of Ni and 12 of 44 of Ir, against 4% of all others."], "caution": "Some of these results are doubtful; see the notes after them.", "structure": {"cell": {"a": 7.403, "b": 9.715, "c": 5.053}, "sites": [["Y", "8j", 0.166, 0.3571, 0], ["Ni", "4a", 0, 0, 0.25], ["C", "8j", 0.1558, 0.6264, 0], ["C", "8j", 0.1722, 0.0845, 0]], "relaxed_in": "r²SCAN", "starting_structure": "a calculated one from the Open Quantum Materials Database"}, "values": {"sites": {"Y": {"Vzz_1e21_V_per_m2": -2.29, "asymmetry": 0.75}, "Ni": {"Vzz_1e21_V_per_m2": 1.37, "asymmetry": 0.03, "Vzz_axis": "along a", "isotope": "61Ni", "quadrupole_coupling_size_MHz": 5.38, "highest_NQR_line_MHz": 2.69}, "C1": {"Vzz_1e21_V_per_m2": -3.49, "asymmetry": 0.26}, "C2": {"Vzz_1e21_V_per_m2": -4.11, "asymmetry": 0.01}}}, "ground_state": {"method": "r²SCAN", "program": "our DFT code", "energy_above_hull_meV_per_atom": 53, "magnetic_order": "none"}, "notes_on_the_results": {"notes": ["By Löwdin's projections, Ni's d orbitals hold 8.70 electrons, and dxy + dx²−y² − (dxz + dyz)/2 − dz² is +0.20, with z along the axis of Vzz. These counts move charge from anions to cations, so they compare only between sites with like neighbours, and to about 0.03 electron. A positive imbalance makes Vzz more positive, but uneven p orbitals, which aren't counted, often outweigh it.", "At Y, C1 and C2, a coarser mesh of k-points may change the gradient by up to a quarter, or by 0.04 × 10²¹ V/m² where it is small."]}, "run_times": {"this_property": ["Our DFT code, r²SCAN single point with electric field gradients, 2 runs (14 atoms): 10 s (576 k-points) and 17 s (1,215 k-points) on 16 vCPUs (AMD EPYC).", "Our DFT code, r²SCAN single point (14 atoms, 576 k-points): 12 s on 16 vCPUs (AMD EPYC).", "Together these used 10 vCPU-minutes."]}}